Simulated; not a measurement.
{"formula": "Hf2ZnAl", "space_group": "Amm2", "property": "optical response and colour of a metal", "method": {"name": "r²SCAN", "program": "dft", "known_error": "In our tests on 21 metals, its reflectance near 633 nm missed the measured one by 4 percentage points in the median, but by 19 to 28 in copper, TiN and AuAl₂, and in an earlier test by 38 in VN."}, "notes": ["The spectrum is that of independent particles, without local fields or spin–orbit coupling. The free electrons' damping isn't calculated, but taken as 0.1 eV. The transitions between bands are smeared by 0.1 eV, and their lifetimes, which would smooth peaks and dips, are left out.", "A reflectance is a flat surface's at normal incidence, and the colour is that of its mirror reflection in daylight. They and ε are means over polarisations. The film is free-standing and has that mean ε, and the sunlight is AM1.5G. The sphere is far smaller than the wavelength, and a value for a range is a mean over photon energy. The dip is the lowest clear local minimum from 390 to 750 nm, and its place is only rough.", "The lowest plasmon is taken as the first energy at which ε₁ rises through zero with an ε₂ under 2, or under 5 if that zero is sharp. The strongest peak of energy loss can lie far higher. Over 8 eV ε₁ often grazes zero, so the plasmon can be many eV wide, and another zero could have counted. Its energy hasn't been tested against measurement."], "structure": {"cell": {"a": 4.142, "b": 3.288, "c": 10.861}, "sites": [["Hf", "2a", 0, 0, 0], ["Hf", "2b", 0.5, 0, 0.3331], ["Zn", "2a", 0, 0, 0.7361], ["Al", "2b", 0.5, 0, 0.6011]], "relaxed_in": "r²SCAN", "starting_structure": "a calculated one from the Alexandria database"}, "values": {"unscreened_plasma_energy_of_free_electrons_eV": 4.74, "least_unscreened_plasma_energy_over_polarisations_eV": 3.69, "polarisation_of_plasmon_and_onset": "along b", "lowest_plasmon_eV": 16.52, "interband_onset_eV": null, "reflectance_percent": {"450 nm": 37, "550 nm": 45, "633 nm": 47, "650 nm": 47}, "permittivity_at_633_nm": {"ε1": 1.2, "ε2": 14}, "dip_in_reflectance": {"wavelength_nm": 440, "reflectance_percent": 37}, "interband_ε2": {"0.5 eV": 43, "0.75 eV": 25, "1 eV": 16, "1.25 eV": 15, "1.5 eV": 16, "2 eV": 13, "3 eV": 11, "5 eV": 12}, "colour_CIELAB": {"L*": 73, "a*": 0, "b*": 8, "C*": 8}, "sunlight_absorbed_by_an_opaque_piece_percent": 46, "daylight_through_a_10_nm_film_percent": 35, "width_of_hyperbolic_range_eV": 0.0, "absorption_of_a_small_sphere_in_water_um2_per_um3": {"400 to 700 nm": 18, "700 to 1350 nm": 6.9}, "mean_interband_ε2_from_800_to_2500_nm": 20}, "ground_state": {"method": "r²SCAN", "program": "dft", "energy_above_hull_meV_per_atom": 31, "magnetic_order": "none"}, "notes_on_the_results": {"notes": ["The free electrons' plasma energy is 4.74 eV (3.8 along a, 6.3 along b and 3.7 along c). The plasmon is given for light polarised along b, where the crystal conducts best. That polarisation's ε₁ first rises through zero at 2.63 eV, but with an ε₂ of 8.2 that is too damped to count as a plasmon. The lowest zero that is sharp, or has little loss, is the plasmon at 16.52 eV.", "Up to 8 eV, the mean ε₂ of the transitions between bands has a local peak of 13 at 4.2 eV. For light polarised along b, the ε₂ of the transitions between bands is already over 1 at 0.3 eV, the lowest energy that is looked at, so no onset is given. A clear window, in which it stays under 1 just above the plasmon, is looked for only where the plasmon lies under 5 eV.", "At 633 nm, by axis, ε is 3.1 + 18i along a, −2.7 + 11i along b and 3.1 + 13i along c. Depending on the polarisation, it reflects 49% along a, 49% along b and 42% along c, a contrast of 7 points.", "The absorption of a small sphere of it in water has no strong, clear peak between 0.5 and 5 eV, but rises to 42 μm² per μm³ by 5 eV. The sphere's plasmon needs ε₁ near −3.5 and a small ε₂.", "From 1.10 eV to 2.62 eV, ε₁ is negative for one polarisation and positive for another, and that is the widest of several such stretches. But to count as hyperbolic it has to be larger in size than ε₂ in both, and no such range is 0.05 eV wide. Within that stretch it comes nearest at 1.40 eV, where ε is 12 + 16i along a, −17 + 13i along b and 1.9 + 19i along c."]}, "run_times": {"this_property": ["r²SCAN single point with independent-particle optics (4 atoms, 864 k-points, 432-point k-mesh for the optics, 68 bands, k·p interpolation between the k-points): 49 s on 4 vCPUs (AMD EPYC)."]}}